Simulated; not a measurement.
{"formula": "SrHfS3", "space_group": "Pnma", "property": "Seebeck coefficient against doping and temperature", "of": {"carriers": "holes"}, "method": {"name": "Boltzmann equation at a constant relaxation time, on r²SCAN's bands with spin–orbit coupling", "program": "The DFT code and BoltzTraP2 26.3.1", "known_error": "In our only tests with gaps over 1 eV in r²SCAN, on three oxides and TiCoSb, whose gaps reach 2.2 eV, it fell short of all 14 measured coefficients, typically by a third. Our checks add no k-points between the lines that a note describes, so a value can occasionally be off by several times what they show, above all where many bands cross near an edge, as in a supercell."}, "notes": ["Each mass is that of one parabolic band with as many holes and the same conductivity or Seebeck coefficient.", "The values without an axis are for grains of all orientations side by side.", "While one sign of carrier conducts, the coefficient depends on how the relaxation time changes with energy, and not on its length. The second set of values has scattering in proportion to the density of states, which in doped crystals missed measurements by more, nearly always falling short, and sometimes had the wrong sign.", "Doping only moves the Fermi level in the static crystal's bands, which is crude at 10²¹ per cm³. Phonon drag and polarons are left out, and whether the crystal can be so doped or so heated isn't calculated.", "The remaining notes are on the crystal's structure and ground state.", "The gap in r²SCAN is typically 20 to 30% too narrow, by our tests.", "With spin–orbit coupling a gap in r²SCAN is usually too narrow, so it needn't be nearer the real one than the gap without."], "caution": "The crystal's structure or ground state is in some doubt; see the notes after the results.", "values": {"net_doping_per_cm3": [1e+18, 1e+19, 1e+20, 1e+21], "seebeck_coefficient_microvolt_per_K": {"300 K": [460, 270, 115, 56], "600 K": [595, 399, 220, 109], "900 K": [696, 499, 309, 160]}, "seebeck_coefficient_with_scattering_by_density_of_states_microvolt_per_K": {"300 K": [371, 185, 46, -25], "600 K": [491, 295, 115, -13], "900 K": [577, 379, 187, 27]}, "seebeck_coefficient_by_axis_microvolt_per_K": {"a": {"300 K": [471, 278, 115, 67], "600 K": [602, 406, 227, 123], "900 K": [709, 511, 322, 174]}, "b": {"300 K": [443, 255, 107, 48], "600 K": [579, 383, 206, 100], "900 K": [684, 487, 298, 156]}, "c": {"300 K": [474, 282, 124, 56], "600 K": [606, 410, 228, 105], "900 K": [697, 500, 308, 150]}}, "conductivity_over_relaxation_time_1e18_per_ohm_m_s": {"300 K": [0.045, 0.43, 3.5, 17], "600 K": [0.029, 0.28, 2.5, 14], "900 K": [0.018, 0.18, 1.6, 12]}, "conductivity_over_relaxation_time_by_axis_1e18_per_ohm_m_s": {"a": {"300 K": [0.036, 0.35, 3.0, 15], "600 K": [0.025, 0.24, 2.2, 13], "900 K": [0.016, 0.16, 1.5, 11]}, "b": {"300 K": [0.058, 0.54, 4.0, 17], "600 K": [0.033, 0.32, 2.8, 14], "900 K": [0.019, 0.19, 1.7, 11]}, "c": {"300 K": [0.04, 0.4, 3.5, 20], "600 K": [0.029, 0.29, 2.6, 16], "900 K": [0.018, 0.18, 1.7, 12]}}, "undoped_seebeck_coefficient_microvolt_per_K": {"900 K": -583}, "undoped_seebeck_coefficient_with_scattering_by_density_of_states_microvolt_per_K": {"900 K": -435}, "undoped_seebeck_coefficient_by_axis_microvolt_per_K": {"a": {"900 K": -630}, "b": {"900 K": -639}, "c": {"900 K": -452}}, "undoped_conductivity_over_relaxation_time_1e18_per_ohm_m_s": {"900 K": 0.00021}, "undoped_conductivity_over_relaxation_time_by_axis_1e18_per_ohm_m_s": {"a": {"900 K": 0.0002}, "b": {"900 K": 0.00024}, "c": {"900 K": 0.00018}}, "undoped_carriers_of_each_sign_per_cm3": {"900 K": 3000000000000000.0}, "fermi_level_below_the_valence_band_top_eV": {"300 K": [-0.07, 0.0, 0.08, 0.24], "600 K": [-0.22, -0.1, 0.03, 0.2], "900 K": [-0.42, -0.24, -0.06, 0.15]}, "conductivity_mass_in_electron_masses": {"300 K": [0.63, 0.65, 0.8, 1.6], "600 K": [0.98, 0.99, 1.1, 1.9], "900 K": [1.6, 1.6, 1.7, 2.4]}, "seebeck_mass_in_electron_masses": {"300 K": [0.77, 0.8, 0.92, 1.9], "600 K": [1.1, 1.1, 1.2, 2.0], "900 K": [1.6, 1.6, 1.7, 2.2]}, "highest_power_factor_over_relaxation_time_1e10_W_per_m_K2_s": {"300 K": 5.5, "600 K": 17, "900 K": 30}, "doping_at_that_power_factor_per_cm3": {"300 K": 1e+21, "600 K": 1e+21, "900 K": 1e+21}, "seebeck_coefficient_at_that_power_factor_microvolt_per_K": {"300 K": 56, "600 K": 109, "900 K": 160}, "with_a_coefficient_of_at_least_100_microvolt_per_K": {"highest_power_factor_over_relaxation_time_1e10_W_per_m_K2_s": {"300 K": 4.7}, "doping_at_that_power_factor_per_cm3": {"300 K": 7e+19}, "seebeck_coefficient_at_that_power_factor_microvolt_per_K": {"300 K": 134}}, "gap_of_these_bands_eV": 1.71}, "structure": {"cell": {"a": 7.088, "b": 9.746, "c": 6.741}, "sites": [["Sr", "4c", 0.0768, 0.25, 0.4768], ["Hf", "4a", 0, 0, 0], ["S", "4c", 0.4823, 0.25, 0.5941], ["S", "8d", 0.1981, 0.548, 0.694]], "relaxed_in": "r²SCAN", "starting_structure": "a calculated one from the Materials Project"}, "ground_state": {"method": "r²SCAN", "program": "dft", "energy_above_hull_meV_per_atom": 7, "magnetic_order": "none"}, "notes_on_the_results": {"notes": ["The bands have a gap of 1.71 eV, against a gap of 1.82 eV without spin–orbit coupling.", "Within 0.3 eV of their top, the valence bands have maxima at Γ (one valley), at Γ (one valley, 0.03 eV lower), at Γ (one valley, 0.19 eV lower) and at Γ (one valley, 0.29 eV lower).", "The sums count the calculated bands' states within 1.2 eV of the band edges, with BoltzTraP2's limit on the Fermi function's argument (fd._FD_XMAX) set to 60. For the second set, our script finds the mean squared velocity at each energy in bins of 0.005 meV, on up to eight randomly shifted k-meshes.", "BoltzTraP2 interpolated the bands from 590 k-points that symmetry leaves distinct, and misses further points near the edges by about 1 meV. The crystal's lattice planes lie up to 9.7 Å apart, so each k-point near a band edge was put on a line of 12 across the zone, at right angles to those planes. As a check, the sums were repeated with lines of half as many, and with a Fourier series that is smoother from one line to the next, each time with other random shifts. That changes the given tables of Seebeck coefficients and conductivities by 3% or less, with a coefficient's size taken as at least 86 μV/K and at most 500.", "The undoped values hang on the gap, and the coefficient above all on the assumption that electrons and holes have the same relaxation time. At 900 K they hold only for a perfect crystal, since a real one's defects can outnumber so few carriers. At 300 and 600 K so few carriers cross the gap that they aren't given.", "The highest power factor is sought among the dopings of 10¹⁷ to 10²¹ per cm³ that give the coefficient the carriers' own sign, and leave the Fermi level within 0.5 eV of the gap. At 300, 600 and 900 K it is still rising at one of those limits. At 300 K its coefficient is under 100 μV/K in size, so the carriers' own conduction of heat would leave a poor thermoelectric.", "The remaining notes are on the crystal's structure and ground state.", "The crystal lies 7 meV per atom above another structure of this formula, one from OQMD in space group Pnma too but with its atoms arranged differently."]}, "run_times": {"this_property": ["r²SCAN+SOC single point with band energies, 3 runs (20 atoms, 24 k-points): from 28 s (bands at 24 k-points) to 1.8 min (bands at 138 k-points) on 16 vCPUs (AMD EPYC), summing to 4.1 min.", "r²SCAN+SOC single point with band energies, 2 runs (20 atoms, 24 k-points): 3.9 min (bands at 184 k-points) and 6.3 min (bands at 183 k-points) on 16 vCPUs (Intel Xeon).", "BoltzTraP2, band interpolation and Boltzmann transport, 3 runs (20 atoms, 18 bands): from 12 s (525 irreducible k-points) to 16 s (590 irreducible k-points) on 4 vCPUs (AMD EPYC), summing to 43 s.", "BoltzTraP2, band interpolation and search for valleys (20 atoms, 18 bands, 229 irreducible k-points): 2 s on 4 vCPUs (AMD EPYC).", "Together these used 3.9 vCPU-hours."]}}